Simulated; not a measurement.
{"formula": "EuYbSi4N7", "space_group": "P6_3mc", "property": "altermagnetism and spin splitting", "method": {"name": "r²SCAN", "program": "The DFT code and BoltzTraP2 26.3.1", "known_error": "Its classing of a given order agreed with a second analysis for all 137 antiferromagnets in our tests, and r²SCAN overstated the largest splitting by 40% in the one metal that we set against photoemission (Yang et al., arXiv:2405.12575)."}, "notes": ["A mean splitting is over a k-mesh with points where symmetry allows no splitting, which in our tests made it typically 5% too low, and can hide most of a small one.", "The remaining notes are on the crystal's structure and ground state.", "r²SCAN can make the volume of a compound of divalent Eu 5% too small. r²SCAN binds trivalent Yb too weakly, by about 0.6 eV for each Yb atom beyond its usual error, and divalent YbCl₂ by 0.4, in our tests against measurement. It also puts Yb's filled 4f levels too high, which narrows the gap of a compound of divalent Yb or closes it.", "r²SCAN can give a metal moments that are too large, or that the real one lacks, and can choose the wrong order."], "caution": "Some of these results are doubtful; see the notes after them.", "values": {"is_altermagnet": true, "largest_spin_moment_within_a_sphere_μB": 6.72, "wave_type": "d", "mean_splitting_in_the_top_1_eV_of_filled_states_eV": 0.004, "mean_splitting_in_the_bottom_1_eV_of_empty_states_eV": 0.001, "largest_splitting_in_those_filled_states_eV": 0.01, "largest_spin_polarisation_of_a_current_percent": null, "is_clearly_below_other_sorts_of_order": false, "best_other_order_less_best_altermagnet_meV_per_magnetic_atom": null}, "structure": {"cell": {"a": 5.978, "c": 9.774}, "sites": [["Eu", "2b", "1/3", "2/3", 0], ["Yb", "2b", "1/3", "2/3", 0.3654], ["Si", "2a", 0, 0, 0.44], ["Si", "6c", 0.1735, 0.8265, 0.6742], ["N", "2a", 0, 0, 0.2497], ["N", "6c", 0.1534, 0.8466, 0.5008], ["N", "6c", 0.4897, 0.5103, 0.7257]], "relaxed_in": "r²SCAN", "starting_structure": "a measured one from the Crystallography Open Database"}, "ground_state": {"method": "r²SCAN", "program": "dft", "energy_above_hull_meV_per_atom": 0, "magnetic_order": "antiferromagnetic", "kind_of_order_is_decided_in_this_method": false}, "notes_on_the_results": {"notes": ["In the calculated order, spins are parallel out to 3.57 Å, and opposed in all of the Eu–Yb pairs at 3.69 Å. The real crystal's pattern can be another.", "It is an altermagnet, of d-wave type. No translation or inversion takes one spin's atoms to the other's, but a twofold screw rotation does. So the two spins' bands are split, with a sign that changes across two surfaces through Γ. Of the orders that were searched, the best that isn't an altermagnet came out no higher than it. That compares the best order of each sort on the structure and k-points of the search's rougher runs, and so leaves out what each gains by relaxing. An order that alternates from cell to cell is no altermagnet. For each of the 5 distinct ways to double the cell, the one that is most like this order was also run, with no atom moved from this order's own relaxed structure. The lowest of those, which alternates across the (100) planes, lies within 4 meV per Eu or Yb atom of it, which is too close to rank.", "The splittings leave out spin–orbit coupling, and are between each band and the same band of the other spin at its k-point. The largest splitting found in the top 1 eV of the filled states is 0.010 eV, between −0.38 and −0.37 eV from the Fermi level, at a point near k = (0.33, 0, 0.33). Bands are paired in order of energy, which understates a splitting where they cross. By BoltzTraP2, at 300 K and with one relaxation time for both spins, a current is polarised by 1% at most, which is less than the k-mesh resolves. Here k is in the reciprocal axes of the conventional cell.", "The remaining notes are on the crystal's structure and ground state.", "The magnetic order is undecided, since the lowest states are too close to rank with confidence.", "Its orbitals stay ordered only under a strain of 1.5%, more than they cause, so that was kept, and its energy is a little above its minimum.", "A distortion to a lower symmetry shifts atoms by up to 0.01 Å, which is averaged out in the structure that is given.", "The ground state's Fermi level lies about 0.1 eV below a gap of about 1.8 eV, with 2 holes between them for every 26 atoms. r²SCAN puts europium's filled 4f states too high, which often closes a gap. In that functional the crystal's electrons nearly fill whole bands, so the real one may well be a semiconductor.", "A further run with spin–orbit coupling ended with markedly other moments than the ground state's, which may or may not be the coupling's doing."]}, "run_times": {"this_property": ["BoltzTraP2, band interpolation and Boltzmann transport for one spin (26 atoms, 8 bands, 184 irreducible k-points): 2 s on 16 vCPUs (AMD EPYC).", "r²SCAN single point, 2 runs (spin-polarised): 7.8 min (26 atoms, 128 k-points) and 32 min (52 atoms, 64 k-points) on 16 vCPUs (AMD EPYC).", "r²SCAN single point, 4 runs (52 atoms, 64 k-points, spin-polarised): 31 to 63 min each on 32 vCPUs (AMD EPYC), summing to 2.9 h.", "r²SCAN single point, with its SCF unconverged, 4 runs (52 atoms, 64 k-points, spin-polarised): 13 to 16 min each on 16 vCPUs (AMD EPYC), summing to 58 min.", "Together these used 119 vCPU-hours."]}}